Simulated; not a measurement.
{"formula": "Ba8In8O19", "space_group": "Cm", "property": "second-order optical susceptibility", "method": {"name": "r²SCAN perturbation theory to third order, for the electrons at low frequency with the ions held", "program": "The DFT code, with our own scripts for the figures over directions", "known_error": "In our tests on 17 crystals with gaps over 1.5 eV in r²SCAN, a main entry was typically 15% from the one measured with infrared light and at worst 3 times it, in NaNO₂, and small entries were far rougher."}, "notes": ["The response has local fields but no excitons, and keeps r²SCAN's own gap, which is about 1.9 eV on its k-mesh, though a mesh can miss the band edges.", "d is half of χ⁽²⁾, in Voigt's notation with x along a, y along b and z normal to both. Symmetry, and Kleinman's at low frequency, gives the entries that aren't listed, and all change sign in the inverted crystal.", "A powder's d is Kurtz and Perry's root mean square over orientations, which ignores phase matching. The largest d is a size, without its sign.", "A direction in square brackets is a lattice vector's.", "The remaining notes are on the crystal's structure and ground state.", "The gap of an oxide of Zn, Cd, In or tetravalent Sn in r²SCAN is often half the real one."], "structure": {"cell": {"a": 8.632, "b": 16.593, "c": 8.498, "beta": 91.66}, "sites": [["Ba", "4b", 0, 0.1372, 0], ["Ba", "4b", -0.0008, 0.36, 0.5024], ["Ba", "4b", 0.0183, 0.3614, 0.9884], ["Ba", "4b", 0.0235, 0.1454, 0.4871], ["In", "2a", 0.2398, 0, 0.7801], ["In", "2a", 0.3007, 0, 0.2261], ["In", "2a", 0.7503, 0, 0.3308], ["In", "2a", 0.8013, 0, 0.6852], ["In", "4b", 0.2585, 0.2526, 0.2419], ["In", "4b", 0.2576, 0.2527, 0.7441], ["O", "2a", 0.0053, 0, 0.8278], ["O", "2a", 0.365, 0, 0.9926], ["O", "2a", 0.5077, 0, 0.3554], ["O", "4b", 0.0074, 0.2412, 0.7469], ["O", "4b", 0.008, 0.2595, 0.2471], ["O", "4b", 0.2162, 0.1133, 0.2605], ["O", "4b", 0.2198, 0.3883, 0.7602], ["O", "4b", 0.2604, 0.2583, 0.4926], ["O", "4b", 0.2619, 0.243, 0.9933], ["O", "4b", 0.275, 0.1144, 0.702], ["O", "4b", 0.2832, 0.39, 0.2181]], "relaxed_in": "r²SCAN", "starting_structure": "a calculated one from the Materials Project"}, "values": {"powder_d_pm_per_V": 1.54, "largest_d_with_pump_and_harmonic_polarised_alike_pm_per_V": 2.69, "light_polarised_for_that_d": "along [101]", "d_pm_per_V": {"d31": 1.81, "d32": -1.26, "d33": 1.14, "d12": -0.73, "d13": 0.47, "d11": -0.38}, "refractive_indices_for_light_polarised": {"at θ = 86° from z and φ = 180° from x": 2.056, "at θ = 4° from z and φ = 0° from x": 2.11, "along b": 2.119}, "miller_ratio_pm_per_V": 0.04}, "ground_state": {"method": "r²SCAN", "program": "dft", "energy_above_hull_meV_per_atom": 15, "magnetic_order": "none"}, "notes_on_the_results": {"notes": ["Miller's ratio is the powder's d over the cube of the mean linear susceptibility. The run bounds its own numerical error at 0.01 pm/V in an entry of d."]}, "run_times": {"this_property": ["r²SCAN DFPT Raman tensors and χ⁽²⁾ with their ground state (35 atoms, 3×3×3 k-mesh, further k-points of its own for the field's response): 33 min on 16 vCPUs (Intel Xeon)."]}}